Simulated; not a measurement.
{"formula": "C2H3N", "space_group": "P2_1/c", "property": "band gap", "method": {"name": "HSE06, without phonons or spin–orbit coupling, but for the values that name the coupling", "program": "dft", "known_error": "In our tests on crystals of molecules or rare-gas atoms, HSE06's gap was 2 to 4.6 eV narrower than our G₀W₀'s and 3.8 narrower than one measured band gap, though 0.3 above one edge of absorption."}, "notes": ["HSE06's band edges were sought on its k-mesh, at points where the ground state's bands lie at or near their edges, and where its own levels pointed to a narrower gap. So a place that symmetry doesn't fix is usually taken from those bands, and is only rough.", "Coordinates of k are in the reciprocal axes of the conventional cell."], "caution": "The crystal's structure or ground state is in some doubt; see the notes after the results.", "structure": {"cell": {"a": 3.84, "b": 7.934, "c": 7.625, "beta": 97.95}, "sites": [["C", "4e", 0.081, 0.0346, 0.2485], ["C", "4e", 0.29, 0.1464, 0.3695], ["H", "4e", 0.061, 0.053, 0.6768], ["H", "4e", 0.1067, 0.6074, 0.3421], ["H", "4e", 0.2511, 0.5375, 0.6727], ["N", "4e", 0.4571, 0.2354, 0.4675]], "relaxed_in": "r²SCAN+rVV10", "starting_structure": "a measured one from the Crystallography Open Database"}, "values": {"band_gap_eV": 8.19, "gap_type": "indirect", "valence_top_at": "near k = (0.27, 0, −0.4)", "conduction_bottom_at": "Γ", "least_direct_gap_eV": 8.29, "least_direct_gap_at": "Γ", "band_gap_with_spin_orbit_eV": 8.19}, "ground_state": {"method": "r²SCAN+rVV10", "program": "dft", "energy_above_hull_meV_per_atom": 232, "band_gap_eV": 7.04, "magnetic_order": "none"}, "notes_on_the_results": {"notes": ["Spin–orbit coupling doesn't change the gap in r²SCAN on this structure, and so is taken not to change HSE06's.", "The remaining notes are on the crystal's structure and ground state.", "Its volume ends 13% smaller and its cell's a ends 6% shorter than in the measured structure from which it began. The calculation leaves out thermal and zero-point expansion.", "Another structure of this formula, in space group P2_12_12_1, made of separate C₄H₆N₂ molecules, lies 90 meV per atom below the crystal."]}, "run_times": {"this_property": ["HSE06 single point with band energies (24 atoms, 24 k-points, bands at 7 k-points): 11 s on 16 vCPUs (AMD EPYC).", "r²SCAN single point (24 atoms, 40 k-points): 21 s on 4 vCPUs (Intel Xeon).", "r²SCAN single point (24 atoms, 180 k-points): 9 s on 16 vCPUs (Intel Xeon).", "r²SCAN single point with band energies, 2 runs (24 atoms, 40 k-points): 6 s (bands at 101 k-points) and 6 s (bands at 30 k-points) on 16 vCPUs (Intel Xeon).", "r²SCAN+SOC single point with band energies (24 atoms, 40 k-points, with a search for the band edges over many further k-points): 8 s on 16 vCPUs (Intel Xeon).", "Together these used 12 vCPU-minutes.", "Of these, the runs added for a study of the band edges with spin–orbit coupling (methods run: r²SCAN, r²SCAN+SOC) used 9.1 vCPU-minutes.", "A calculation may also rest on runs that weren't added for it."]}}